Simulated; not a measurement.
{"formula": "LaTiO2N", "space_group": "Imma", "property": "band gap under pressure", "method": {"name": "r²SCAN, from cells of slightly less and more volume with the shape and atoms relaxed, at 0 K", "program": "dft", "known_error": "In our tests of r²SCAN on nine mostly stiff crystals without moments, the gap's dE/d ln V was on average 1.0 eV from the measured one and its dE/dP 7 meV per GPa, though a soft crystal's error per GPa can be many times that."}, "notes": ["The remaining notes are on the crystal's structure and ground state.", "The gap in r²SCAN is typically 20 to 30% too narrow, by our tests."], "caution": "Some of these results are doubtful; see the notes after them.", "values": {"gap_slope_with_pressure_meV_per_GPa": -0.5, "gap_slope_with_log_volume_eV": 0.11, "least_direct_gap_slope_with_log_volume_eV": 0.11, "hydrostatic_bulk_modulus_GPa": 208}, "structure": {"cell": {"a": 5.519, "b": 7.952, "c": 5.571}, "sites": [["La", "4e", 0, 0.25, 0.4988], ["Ti", "4a", 0, 0, 0], ["O", "8g", 0.25, 0.0335, 0.25], ["N", "4e", 0, 0.25, 0.9359]], "relaxed_in": "r²SCAN", "starting_structure": "a calculated one from the Materials Project"}, "ground_state": {"method": "r²SCAN", "program": "dft", "energy_above_hull_meV_per_atom": 51, "band_gap_eV": 1.27, "magnetic_order": "none"}, "notes_on_the_results": {"notes": ["With 2% less and more volume (steps of 0.02 in ln V), and the shape and atoms relaxed, the pressure changes by +4.33 and −3.98 GPa, which is a bulk modulus of 208 GPa. Each 1% of volume changes a by 0.35%, b by 0.36% and c by 0.29%.", "The r²SCAN gap changes by −3 meV when squeezed and by +1 meV when stretched, so dE/d ln V is 0.11 eV and dE/dP is −0.5 meV per GPa. The two sides differ, so that slope is rough.", "The gap stays direct, so the least direct gap has nearly the same slope.", "A small strain leads to a lower energy, so the structure may be unstable, and these results are for it with its symmetry kept.", "A slope of under 1 eV in the volume is within the method's error, so even its sign is unsure.", "The remaining notes are on the crystal's structure and ground state.", "The crystal lies 51 meV per atom above another structure of this formula, one from the Materials Project in space group I2_12_12_1."]}, "run_times": {"this_property": ["r²SCAN relaxation in a fixed cell, 6 runs (10 atoms, 300 k-points): from 8 s (4 steps) to 15 s (2 steps) on 16 vCPUs, summing to 67 s.", "r²SCAN single point with band energies, 3 runs (10 atoms, 72 k-points, bands at 45 k-points): 13 to 14 s each on 4 vCPUs (Intel Xeon), summing to 40 s.", "Together these used 21 vCPU-minutes."]}}